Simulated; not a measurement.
{"formula": "Sr3TiV2O9", "space_group": "C2", "property": "relaxed structure and formation energy", "method": {"name": "r²SCAN+U (U = 1.4 eV on Ti and 1 eV on V)", "program": "dft", "known_error": "On oxides and halides with a U in our tests, it missed measured formation enthalpies by 0.03 eV per atom and volumes by 1% on average. Its competing phases and elements may have used any of our builds. Put on one zero, their energies agreed within 0.13 meV per atom in nine of ten, but about one magnetic run in fifty ended in another state."}, "notes": ["A learned potential took the relaxation's first steps, and DFT finished it. No distortion of lower symmetry was looked for, except any that an order of spins or orbitals brings, so the crystal may be unstable against one.", "The hull is built from a list of measured and predicted phases of these elements, in the same method. Most of those were relaxed by a learned potential and then loosely by DFT, which in a few left the potential's cell as it was.", "The energies of the metals with a U, and of O₂, F₂ and Cl₂, each have a shift that is fitted to measured formation enthalpies.", "A label such as Sr1 counts that element's sites, in the structure's order.", "The formation energy is relative to fcc Sr (ferromagnetic in r²SCAN, unlike the real metal; the moments lower that metal by about 8 meV per Sr atom), Ti's fitted energy, V's fitted energy and O₂'s fitted energy.", "Our list of phases has no other structure of this formula, so none was compared.", "Its gap is called direct or indirect in the zone of the magnetic cell, which is twice as large as the crystal's primitive cell and folds its bands.", "In our tests on six oxides and oxyhalides of Ti or V with one d electron, the gap in r²SCAN with a U was 0.1 to 0.7 eV too narrow in three, but about 0.8 too wide in the three whose measured gaps are only 0.1 to 0.2 eV.", "r²SCAN+U can choose the wrong magnetic order, or give one to a crystal that really has none.", "A U can give moments to a compound with one d electron that really has none, as it does the metal SrVO₃, and VO₂, whose ions really pair.", "With a U, an order of the d orbitals can distort a crystal far more than it really does."], "caution": "Some of these results are doubtful; see the notes after them.", "structure": {"cell": {"a": 9.55, "b": 5.457, "c": 6.714, "beta": 90.93}, "sites": [["Sr", "2a", 0, 0, 0], ["Sr", "4c", 0.1663, 0.5008, 0.3333], ["Ti", "2b", 0, 0.9963, 0.5], ["V", "4c", 0.1662, 0.5019, 0.8354], ["O", "2a", 0, 0.4944, 0], ["O", "4c", 0.0849, 0.7584, 0.6698], ["O", "4c", 0.088, 0.2653, 0.6681], ["O", "4c", 0.1639, 0.0075, 0.3325], ["O", "4c", 0.2491, 0.7303, 0.0007]], "relaxed_in": "r²SCAN+U (U = 1.4 eV on Ti and 1 eV on V)", "before_relaxation": {"source": "a calculated one from the Alexandria database", "space_group": "P-3m1", "cell": {"a": 5.571, "c": 6.739}, "sites": [["Sr", "1a", 0, 0, 0], ["Sr", "2d", "1/3", "2/3", 0.3317], ["Ti", "1b", 0, 0, 0.5], ["V", "2d", "1/3", "2/3", 0.8339], ["O", "3e", 0.5, 0, 0], ["O", "6i", 0.1668, 0.8332, 0.6688]]}}, "values": {"formation_energy_eV_per_atom": -3.12, "energy_above_hull_meV_per_atom": 1, "band_gap_eV": 0.53, "gap_is_direct": false, "least_direct_gap_eV": 0.63, "density_g_per_cm3": 5.28, "volume_Å3_per_atom": 11.66, "magnetic_order": "antiferromagnetic", "kind_of_order_is_decided_in_this_method": true, "net_moment_μB_per_formula_unit": 0.0, "dimensions_of_bonding": 3, "is_polar": true, "nearest_neighbours_Å": {"V–O": 1.84, "Ti–O": 1.9, "Sr–O": 2.69}, "neighbours": {"Sr1 and Sr2": "12 O at 2.69 to 2.81 Å [SrO₁₂ cuboctahedron]", "Ti": "6 O (2 at 1.90, 2 at 1.94 and 2 at 2.03 Å) [TiO₆ octahedron, angles 87 to 94°]", "V": "6 O at 1.84 to 2.01 Å [VO₆ octahedron]", "O1 and O5": "2 V at 1.84 to 2.01 Å (175 to 178° apart) and 4 Sr at 2.69 to 2.81 Å", "O2, O3 and O4": "1 Ti at 1.90 to 2.03 Å, 1 V at 1.86 to 1.99 Å (Ti–O–V 177°) and 4 Sr at 2.69 to 2.80 Å"}, "shortest_distances_of_other_pairs_Å": {"Sr–Ti": 3.34, "Sr–V": 3.34, "Ti–V": 3.84, "V–V": 3.84, "Sr–Sr": 3.85}, "lowest_mixture_of_other_formulas": [{"formula": "SrVO3", "space_group": "Cmmm", "share_of_atoms": 0.667, "formation_energy_eV_per_atom": -2.951, "structure_is_by_analogy": true}, {"formula": "SrTiO3", "space_group": "I4/mcm", "share_of_atoms": 0.333, "formation_energy_eV_per_atom": -3.459, "structure_is_from": "the Materials Project"}], "energy_above_that_mixture_meV_per_atom": 1}, "notes_on_the_results": {"notes": ["The crystal's relaxation began in space group P-3m1 with 15 atoms in the primitive cell, and didn't keep that symmetry.", "Through its 12 O, Sr1 shares faces with 6 Sr, 2 Ti and 6 V, and corners with 12 Sr. Through its 12 O, Sr2 shares faces with 6 Sr, 3 Ti and 5 V, and corners with 12 Sr. Through its 6 O, Ti shares faces with 8 Sr, and corners with 6 V. Through its 6 O, V shares faces with 8 Sr, and corners with 3 Ti and 3 V (V–O–V 175 to 178°).", "Occupations of the d shells' natural orbitals, out of 1 for each spin, with U = 1.4 eV on Ti and 1 eV on V: Ti, 0.29, 0.28, 0.20 × 2, 0.18 in both spins; V, majority 0.95, 0.35, 0.28 × 2, 0.24 and minority 0.31, 0.28, 0.21, 0.19, 0.14.", "The electrons with a U may settle in several states, and this is the lowest that a search found in this cell. The orbitals with a U have less symmetry than the starting structure, and the atoms were free to follow."]}, "run_times": {"relaxation_and_ground_state": ["The learned potential PET-OMat, first guess at the structure, which DFT may not use (15 atoms): 12 s on 4 vCPUs (AMD EPYC).", "r²SCAN+U single point, 12 runs: from 11 s to 53 s (both of those: 15 atoms, 72 k-points, spin-polarised) on 4 vCPUs (AMD EPYC), summing to 5.3 min.", "r²SCAN+U single point, 10 runs (spin-polarised): from 13 s (15 atoms, 72 k-points, light settings) to 30 s (30 atoms, 54 k-points, light settings) on 16 vCPUs (AMD EPYC), summing to 3.4 min.", "r²SCAN+U search for the lowest filling of the orbitals, 3 runs (spin-polarised, light settings): from 30 s (30 atoms, 8 k-points) to 4.3 min (15 atoms, 18 k-points) on 4 vCPUs (AMD EPYC), summing to 7.0 min.", "r²SCAN+U relaxation, 5 runs (spin-polarised): from 29 s (15 atoms, 240 k-points, 2 steps) to 2.0 min (15 atoms, 288 k-points, 15 steps) on 16 vCPUs (AMD EPYC), summing to 5.9 min.", "r²SCAN+U single point with band energies, 3 runs (30 atoms, 120 k-points, spin-polarised): from 33 s (bands at 10 k-points) to 2.0 min (bands at 136 k-points) on 16 vCPUs (AMD EPYC), summing to 4.1 min.", "Together these used 4.4 vCPU-hours."]}}